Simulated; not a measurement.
{"formula": "Ca2HfPt4Si3", "space_group": "P-4m2", "property": "optical response and colour of a metal", "method": {"name": "r²SCAN", "program": "dft", "known_error": "In our tests on 21 metals, its reflectance near 633 nm missed the measured one by 4 percentage points in the median, but by 19 to 28 in copper, TiN and AuAl₂, and in an earlier test by 38 in VN."}, "notes": ["The spectrum is that of independent particles, without local fields or spin–orbit coupling. The free electrons' damping isn't calculated, but taken as 0.1 eV. The transitions between bands are smeared by 0.1 eV, and their lifetimes, which would smooth peaks and dips, are left out.", "A reflectance is a flat surface's at normal incidence, and the colour is that of its mirror reflection in daylight. They and ε are means over polarisations. The film is free-standing and has that mean ε, and the sunlight is AM1.5G. The sphere is far smaller than the wavelength, and a value for a range is a mean over photon energy. The dip is the lowest clear local minimum from 390 to 750 nm, and its place is only rough.", "The lowest plasmon is taken as the first energy at which ε₁ rises through zero with an ε₂ under 2, or under 5 if that zero is sharp. The strongest peak of energy loss can lie far higher. Over 8 eV ε₁ often grazes zero, so the plasmon can be many eV wide, and another zero could have counted. Its energy hasn't been tested against measurement."], "values": {"unscreened_plasma_energy_of_free_electrons_eV": 3.48, "least_unscreened_plasma_energy_over_polarisations_eV": 2.68, "polarisation_of_plasmon_and_onset": "across c", "lowest_plasmon_eV": 15.64, "interband_onset_eV": null, "reflectance_percent": {"450 nm": 43, "550 nm": 41, "633 nm": 45, "650 nm": 44}, "permittivity_at_633_nm": {"ε1": -0.04, "ε2": 13}, "dip_in_reflectance": {"wavelength_nm": 520, "reflectance_percent": 39}, "interband_ε2": {"0.5 eV": 76, "0.75 eV": 40, "1 eV": 23, "1.25 eV": 18, "1.5 eV": 19, "2 eV": 13, "3 eV": 12, "5 eV": 8.2}, "plasmonic_quality_−ε1/ε2_at_633_nm": 0.0, "colour_CIELAB": {"L*": 71, "a*": 5, "b*": 0, "C*": 5}, "sunlight_absorbed_by_an_opaque_piece_percent": 46, "daylight_through_a_10_nm_film_percent": 39, "width_of_hyperbolic_range_eV": 0.0, "absorption_of_a_small_sphere_in_water_um2_per_um3": {"400 to 700 nm": 18, "700 to 1350 nm": 8.8}, "mean_interband_ε2_from_800_to_2500_nm": 31}, "structure": {"cell": {"a": 4.156, "c": 10.658}, "sites": [["Ca", "2g", 0, 0.5, 0.2655], ["Hf", "1a", 0, 0, 0], ["Pt", "1c", 0.5, 0.5, 0.5], ["Pt", "1d", 0, 0, 0.5], ["Pt", "2g", 0, 0.5, 0.849], ["Si", "1b", 0.5, 0.5, 0], ["Si", "2g", 0, 0.5, 0.6253]], "relaxed_in": "r²SCAN", "starting_structure": "a calculated one from the Alexandria database"}, "ground_state": {"method": "r²SCAN", "program": "dft", "energy_above_hull_meV_per_atom": 73, "magnetic_order": "none"}, "notes_on_the_results": {"notes": ["The free electrons' plasma energy is 3.48 eV (3.8 across c and 2.7 along c). The plasmon is given for light polarised across c, where the crystal conducts best. That polarisation's ε₁ first rises through zero at 1.76 eV, but with an ε₂ of 7.9 that is too damped to count as a plasmon. The lowest zero that is sharp, or has little loss, is the plasmon at 15.64 eV.", "Up to 8 eV, the mean ε₂ of the transitions between bands has local peaks of 13 at 2.9 eV and 9.6 at 4.7 eV. For light polarised across c, the ε₂ of the transitions between bands is already over 1 at 0.3 eV, the lowest energy that is looked at, so no onset is given. A clear window, in which it stays under 1 just above the plasmon, is looked for only where the plasmon lies under 5 eV.", "At 633 nm, by axis, ε is 2.6 + 9.6i across c and −5.2 + 21i along c. Depending on the polarisation, it reflects 37% across c and 60% along c, a contrast of 22 points by the unrounded values.", "The absorption of a small sphere of it in water has no strong, clear peak between 0.5 and 5 eV, but rises to 53 μm² per μm³ by 5 eV. The sphere's plasmon needs ε₁ near −3.5 and a small ε₂.", "From 1.77 eV to 3.11 eV, ε₁ is negative for one polarisation and positive for another, and that is the widest of several such stretches. But to count as hyperbolic it has to be larger in size than ε₂ in both, and no such range is 0.05 eV wide. Within that stretch it comes nearest at 2.30 eV, where ε is 3.6 + 7.0i across c and −6.9 + 13i along c."]}, "run_times": {"this_property": ["r²SCAN single point with independent-particle optics (10 atoms, 324 k-points, 162-point k-mesh for the optics, 157 bands, k·p interpolation between the k-points): 1.8 min on 4 vCPUs (AMD EPYC)."]}}